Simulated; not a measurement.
{"formula": "Sr2GaO3Br", "space_group": "P4/nmm", "property": "spin–orbit splittings at the band edges", "method": {"name": "r²SCAN with spin–orbit coupling", "program": "dft", "known_error": "In our tests on 11 semiconductors with no atom heavier than tellurium, r²SCAN's split-off energies were typically 5% under the measured ones (in Carrier and Wei, arXiv:cond-mat/0403409), while its gaps are usually too narrow, and its spin splittings have had only one test against measurement (Sakano et al., arXiv:1205.3005)."}, "notes": ["The bands, and so the gap, were made self-consistent with spin–orbit coupling, with no atom moved.", "The crystal has an inversion, which with time reversal keeps every level twofold, so no band's spins are split.", "Coordinates of k are in the reciprocal axes of the conventional cell.", "The remaining notes are on the crystal's structure and ground state.", "The gap in r²SCAN+rVV10 is typically 20 to 30% too narrow, by our tests."], "values": {"r²SCAN_gap_without_the_coupling_eV": 3.04, "r²SCAN_gap_with_the_coupling_eV": 3.04, "valence_top_at": "near k = (0.5, 0.5, 0.42)", "conduction_bottom_at": "Γ", "valence_spin_splitting_meV": 0, "valence_spin_splitting_coefficient_α_eV_Å": 0, "conduction_spin_splitting_meV": 0, "conduction_spin_splitting_coefficient_α_eV_Å": 0}, "structure": {"origin_choice": 2, "cell": {"a": 3.88, "c": 15.373}, "sites": [["Sr", "2c", 0.25, 0.25, 0.0883], ["Sr", "2c", 0.25, 0.25, 0.321], ["Ga", "2c", 0.25, 0.25, 0.8084], ["O", "2c", 0.25, 0.25, 0.9299], ["O", "4f", 0.75, 0.25, 0.215], ["Br", "2c", 0.25, 0.25, 0.5863]], "relaxed_in": "r²SCAN+rVV10", "starting_structure": "a calculated one, made by putting other elements into a structure from the Materials Project or the Crystallography Open Database and relaxing it with the learned potential PET-OMat"}, "ground_state": {"method": "r²SCAN+rVV10", "program": "dft", "energy_above_hull_meV_per_atom": 0, "magnetic_order": "none"}, "notes_on_the_results": {"notes": ["Without the coupling, neither edge is a threefold level that lies clear of the other bands, so no split-off energy is given."]}, "run_times": {"this_property": ["r²SCAN single point, 2 runs (14 atoms): 11 s (36 k-points) and 25 s (196 k-points) on 4 vCPUs (Intel Xeon).", "r²SCAN single point with band energies, 2 runs (14 atoms, 36 k-points): 15 s (bands at 6 k-points) and 25 s (bands at 41 k-points) on 4 vCPUs (Intel Xeon).", "r²SCAN+SOC single point with band energies (14 atoms, 36 k-points, with a search for the band edges over many further k-points): 19 s on 16 vCPUs (Intel Xeon).", "Together these used 10 vCPU-minutes."]}}